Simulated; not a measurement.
{"formula": "GaRhO3", "space_group": "Cmc2_1", "property": "band gap", "method": {"name": "HSE06, without phonons or spin–orbit coupling, but for the values that name the coupling", "program": "dft", "known_error": "In our tests on 13 compounds of Ru, Rh or Os without moments, to which it gave under 2.3 eV, HSE06's gap was always wider than the measured one, by 0.35 eV on average."}, "notes": ["If this gap lies between the filled and the empty d levels of Rh, excitations within that shell can absorb light far below it.", "HSE06's band edges were sought on its k-mesh, at points where the ground state's bands lie at or near their edges, and where its own levels pointed to a narrower gap. So a place that symmetry doesn't fix is usually taken from those bands, and is only rough.", "Coordinates of k are in the reciprocal axes of the conventional cell."], "structure": {"cell": {"a": 3.181, "b": 13.672, "c": 4.912}, "sites": [["Ga", "4a", 0, 0.0873, 0], ["Rh", "4a", 0, 0.329, 0.0544], ["O", "4a", 0, 0.1065, 0.3645], ["O", "4a", 0, 0.2139, 0.7937], ["O", "4a", 0, 0.4407, 0.3268]], "relaxed_in": "r²SCAN+rVV10", "starting_structure": "a calculated one from the Alexandria database"}, "values": {"band_gap_eV": 3.28, "gap_type": "indirect, but nearly direct", "valence_top_at": "near k = (0.45, 1, 0)", "conduction_bottom_at": "near k = (0, 1, 0.26)", "least_direct_gap_eV": 3.3, "least_direct_gap_at": "near k = (0.44, 1, 0)", "band_gap_with_spin_orbit_eV": 3.2}, "ground_state": {"method": "r²SCAN+rVV10", "program": "dft", "energy_above_hull_meV_per_atom": 97, "band_gap_eV": 1.71, "magnetic_order": "none"}, "notes_on_the_results": {"notes": ["The gap with spin–orbit coupling is HSE06's, less the 0.08 eV that the coupling takes from the gap in r²SCAN on this structure.", "The remaining notes are on the crystal's structure and ground state.", "The crystal lies 97 meV per atom above another structure of this formula, one from our own calculations in space group P6_3/mmc."]}, "run_times": {"this_property": ["HSE06 single point with band energies (10 atoms, 135 k-points, bands at 11 k-points): 22 s on 16 vCPUs (AMD EPYC).", "r²SCAN single point, 2 runs (10 atoms): 9 s (135 k-points) and 12 s (360 k-points) on 4 vCPUs (AMD EPYC).", "r²SCAN single point with band energies, 3 runs (10 atoms, 135 k-points): from 7 s (bands at 33 k-points) to 12 s (bands at 99 k-points) on 4 vCPUs (AMD EPYC), summing to 29 s.", "r²SCAN+SOC single point with band energies (10 atoms, 135 k-points, with a search for the band edges over many further k-points): 15 s on 16 vCPUs (AMD EPYC).", "Together these used 13 vCPU-minutes.", "Of these, the runs added for a study of the band edges with spin–orbit coupling (methods run: r²SCAN, r²SCAN+SOC) used 7.3 vCPU-minutes.", "A calculation may also rest on runs that weren't added for it."]}}